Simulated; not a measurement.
{"property": "adsorption energy", "adsorbate": "SiMe3(OH)", "adsorbate_name": "hydroxytrimethylsilane", "adsorbate_formula": "C3H10OSi", "surface": "a free monolayer of MoS₂", "series": ["Adsorption of trimethylsilyl compounds, Me3SiX, on a free monolayer of MoS₂, changing the group X"], "definition": "The energy of the slab with one adsorbate, less those of the relaxed clean slab and the free adsorbate, so that a negative one means binding. It has no zero-point, thermal or spin–orbit term.", "method": "Plane-wave PAW DFT, with a dipole correction and Gaussian smearing of 0.01 eV, extrapolated to none. r²SCAN+rVV10 relaxed the slabs at a cutoff of 570 eV with a shifted 2×2 mesh. rev-vdW-DF2, RPBE-D3, HSE06-D3 and ωB97M-V are self-consistent single points on those structures, at 510 eV (570 for ωB97M-V). D3 is the dftd3 library's, with zero damping for RPBE and Becke–Johnson damping for HSE06. The free adsorbate is in a box, at Γ, relaxed from a conformer that the learned potential OrbMol chose. The DFT code's cutoffs are the middle of a smooth edge, and its single points have its search for lower electronic states. The slab's runs have no spin, and that with the adsorbate was tested for a magnetic state.", "slab": "The sheet has the bulk crystal's lattice, and one atom is held so that it can't drift. Its cell has 32 S and 16 Mo, and one adsorbate on one side, which is 0.72 per nm².", "search": "The learned potential PET-MAD with D3 and another learned potential proposed poses from 240 starts and 48 further moves. DFT took a few steps in 10 trials, and went on to relax 4. The search was for the whole molecule, and didn't look for its reactions, whose products may lie much lower. Starts were put in contact, so a barrier may lie between the gas and a structure here.", "known_errors": "Against 9 measured energies of hydrocarbons, N₂ and CO on graphite or graphene, r²SCAN+rVV10 passed our check. It missed them by 0.01 eV on average (3% of their mean), and changes between like cases by 0.02 eV (7%). The other methods' errors in the energies were 6% in rev-vdW-DF2 and 6% in RPBE-D3. None of those adsorbates had Si, so this case counts as unchecked. In 76 adsorptions of molecules on silicon and, less often, its oxide and nitride, mostly weak ones, the mean differences from our values corrected to CCSD(T) were 8% (0.05 eV) for r²SCAN+rVV10, 10% for rev-vdW-DF2, 12% for ωB97M-V, 15% for RPBE-D3 and 17% for HSE06-D3. In 70 random cases, two searches that were at least as thorough as this one differed by over 0.05 eV in five (by up to 1.2 eV, or about 50%), and in a sixth only one of them found a minimum with the molecule whole. So a lower structure is missed in a few per cent or more. In 25 cases, 1.3 to 2 times the area moved the energy by 0.02 eV on average (1%), and 0.19 at most. In 27 cases on nine crystalline faces, a slab half as thick again moved it by 0.01 eV on average (1%) and 0.08 at most, but on rutile TiO₂(110) the thickness moved it by up to 0.3 eV (12%).", "adsorption_energy_eV": {"r²SCAN+rVV10": -0.37, "rev-vdW-DF2": -0.36, "RPBE-D3": -0.41, "HSE06-D3": -0.53, "ωB97M-V": -0.44}, "agreement": "The 5 functionals agree on the sign. They span 0.17 eV, or 46% of r²SCAN+rVV10's value.", "in_r²SCAN+rVV10": {"geometry": {"about": "A bond here is a distance within 0.4 Å of the sum of two covalent radii, or 0.3 Å with H.", "binding": "No atom of it is within bonding distance of the surface, and it has no ordinary hydrogen bond.", "pair_that_comes_nearest_to_a_bond_ang": {"adsorbate O to surface S": 3.27}, "height_of_its_lowest_O_over_the_outermost_S_ang": 2.79, "largest_move_in_the_slab_but_for_H_ang": {"S": 0.0}, "shortest_distance_to_its_periodic_images_ang": 7.82}, "parts_of_the_energy_eV": {"straining_the_slab": 0.0, "straining_the_adsorbate": 0.0, "joining_the_two_in_those_shapes": -0.37}, "rVV10's_term_within_the_whole_eV": -0.28, "bader_charges_e": {"net_on_the_adsorbate's_atoms": 0.0}, "dipole_of_the_free_adsorbate_debye": 1.27, "shift_of_the_vacuum_level_on_adsorption_eV": -0.25, "other_relaxed_structures": [{"binding": "No atom of it is within bonding distance of the surface. It donates 1 hydrogen bond.", "energy_from_the_same_zero_eV": -0.35}], "structure": {"about": "In Å, from the slab's nearest atom, with z along the outward normal.", "cell_ang": [[12.693, 0.0, 0.0], [-6.346, 10.992, 0.0], [0.0, 0.0, 24.0]], "adsorbate": ["Si 0.03 2.31 3.83", "C 1.55 1.31 3.49", "H 1.65 0.48 4.20", "H 2.45 1.93 3.58", "H 1.53 0.89 2.49", "C -1.52 1.32 3.50", "H -2.42 1.93 3.58", "H -1.62 0.49 4.21", "H -1.50 0.89 2.49", "C 0.00 2.92 5.60", "H -0.03 2.09 6.30", "H 0.89 3.52 5.82", "H -0.87 3.55 5.79", "O 0.13 3.61 2.79", "H -0.59 4.24 2.80"], "nearest_atoms_of_the_slab": ["S 0.00 0.00 0.00", "S 1.59 2.75 0.00", "S 3.17 0.00 0.00", "S -1.59 2.75 0.00", "S 0.00 5.50 0.00", "S -3.18 0.00 0.00", "S -3.17 5.49 0.00", "Mo 1.59 0.92 -1.56", "Mo -1.59 0.92 -1.55", "S 4.76 2.75 0.00"]}}, "orbital_levels_from_the_vacuum_eV": {"about": "A thin slab's edges differ from a thick crystal's, and may be those of either face. An empty level within 1.2 eV of the vacuum is left out.", "r²SCAN+rVV10": {"clean_slab_over_the_whole_zone": {"highest_filled": -6.16, "lowest_empty": -4.4}, "free_adsorbate": {"highest_filled": -6.87}, "clean_slab_on_the_mesh": {"highest_filled": -6.19, "lowest_empty": -4.34}, "with_the_adsorbate_on_the_mesh": {"highest_filled": -5.92, "lowest_empty": -4.08, "shares_of_those_on_the_adsorbate": [0.01, 0.0]}}, "HSE06": {"clean_slab_over_the_whole_zone": {"highest_filled": -6.38, "lowest_empty": -4.23}, "free_adsorbate": {"highest_filled": -7.61}, "clean_slab_on_the_mesh": {"highest_filled": -6.44, "lowest_empty": -4.16}, "with_the_adsorbate_on_the_mesh": {"highest_filled": -6.2, "lowest_empty": -3.92, "shares_of_those_on_the_adsorbate": [0.0, 0.0]}}}, "runs_below": "They are those on the slab with its adsorbate, and any that ran out of memory. The references' had like inputs, and are left out with their warnings. The first steps were stopped after six on purpose, which the DFT code can call a failure.", "run_times": ["relaxations with a learned potential, and not DFT (63 atoms): 29 s on one shared H100.", "search for poses with the learned potential PET-MAD-S 1.6.0 and D3 (63 atoms): 728 s on 16 vCPUs (Intel Xeon).", "r²SCAN+rVV10 first steps from several poses in the DFT code, 3 runs (63 atoms): 527 to 866 s each on 8 vCPUs (AMD EPYC, Intel Xeon).", "r²SCAN+rVV10 relaxation, 4 runs (63 atoms): 46 to 187 s each on 8 vCPUs (AMD EPYC, Intel Xeon).", "r²SCAN+rVV10 single point, 3 runs (63 atoms): 533 to 1,854 s each on 8 vCPUs (AMD EPYC, Intel Xeon).", "rev-vdW-DF2 and RPBE single points (63 atoms): 132 s on 8 vCPUs (Intel Xeon).", "HSE06 single point (63 atoms): 1,750 s on 8 vCPUs (Intel Xeon).", "run in the DFT code that needed more memory: 2,116 s on 8 vCPUs (Intel Xeon).", "ωB97M-V single point (63 atoms): 2,365 s on 16 vCPUs (Intel Xeon)."]}